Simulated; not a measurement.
{"formula": "Fe2Co3Si", "space_group": "Cmmm", "property": "orbital make-up of the electronic states", "method": {"name": "r²SCAN, with Löwdin's projections of the states", "program": "our DFT code", "known_error": "In our tests on 61 crystals, our DFT code and VASP agreed within 0.05 eV on a centre and 1 point on a share nine times in ten, but another choice of orbitals often changes a share by 10 to 60% of itself, and typically moves a centre by 0.1 eV, or by 0.3 for an early metal's d and 0.7 for a metal's p."}, "notes": ["Our DFT code projects the states on free atoms' orbitals, made orthogonal by Löwdin's method, and our own script averages over energy, so counts and shares are approximate.", "A shell's centre is the mean energy of the middle 80% of its filled states, over all its element's atoms, and its marks are the means around their 10% and 90% points. Its count includes its share of the bonds, so a formally empty shell has one too.", "Energies are from the Fermi level, and states are counted down to −12 eV, or −17 for Si 3p. A shell may have gaps between its marks, so its centre is a mean and needn't be a level. Weight in a distant band can pull a mark far out, and the centre too.", "Densities of states are of both spins, and are converged to about 5%, except beside narrow peaks and in dips. Those at the Fermi level are averaged over about 0.1 eV, so beside a steep edge they take in its tail.", "The rest of the states lies in shells that aren't named, such as most elements' outer s, or in no orbital, as between the atoms. Most metals' empty p shells aren't projected on, so their neighbours' counts and shares take in part of that weight.", "The remaining notes are on the crystal's structure and ground state.", "r²SCAN puts the magnetic metals Cr, Fe and Co too low in energy beside many of their compounds, so one that has been made can seem unstable, most of all where that element is among its competing phases.", "r²SCAN can give a metal moments that are too large, or that the real one lacks, and can choose the wrong order."], "structure": {"cell": {"a": 3.97, "b": 11.923, "c": 2.83}, "sites": [["Fe", "4i", 0, 0.3337, 0], ["Co", "2c", 0.5, 0, 0.5], ["Co", "4j", 0, 0.1653, 0.5], ["Si", "2a", 0, 0, 0]], "relaxed_in": "r²SCAN", "starting_structure": "a calculated one from the Alexandria database"}, "values": {"filled_shells": {"Fe 3d": {"electrons_per_atom": 6.6, "centre_eV": -3.73, "lower_mark_eV": -5.7, "upper_mark_eV": -1.9}, "Co 3d": {"electrons_per_atom": 7.9, "centre_eV": -2.93, "lower_mark_eV": -5.2, "upper_mark_eV": -1.4}, "Si 3p": {"electrons_per_atom": 3.2, "centre_eV": -5.16, "lower_mark_eV": -8.3, "upper_mark_eV": -1.7}}, "states_at_the_fermi_level_per_eV_per_atom": 0.29, "mean_states_per_eV_per_atom_in_ranges_from_the_fermi_level": {"−1.5 to 0 eV": 0.51, "−0.3 to 0 eV": 0.21, "0 to 0.3 eV": 0.42, "0 to 1.5 eV": 1.01}, "shares_at_the_fermi_level_percent": {"Fe 3d": 43, "Co 3d": 26, "Si 3p": 10, "the rest": 21}, "states_at_the_fermi_level_per_eV_per_atom_of_its_element": {"Fe 3d": 0.37, "Co 3d": 0.15, "Si 3p": 0.17}}, "ground_state": {"method": "r²SCAN", "program": "our DFT code", "energy_above_hull_meV_per_atom": 43, "magnetic_order": "ferromagnetic"}, "notes_on_the_results": {"notes": ["Within 1.5 eV of the Fermi level the density of states, per eV and atom and averaged over about 0.1 eV, is highest (1.63) at +1.20 eV. Within 1.5 eV of the Fermi level it is lowest (0.16) at −0.35 eV."]}, "run_times": {"this_property": ["Our DFT code, r²SCAN single point with density of states (6 atoms, 1,300 k-points, 6,647-point k-mesh for the density of states, spin-polarised): 50 s on 16 vCPUs (AMD EPYC)."]}}